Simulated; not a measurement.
{"formula": "Sr2AuAl7", "space_group": "P-4m2", "property": "electric field gradients and quadrupole couplings", "method": {"name": "r²SCAN", "program": "dft", "known_error": "These runs use's own PAW data, which differ from the ground state's."}, "notes": ["The gradients are for atoms at rest. Vzz is the tensor's principal value of largest size. A coupling is the size of eQVzz/h, for the isotope's tabulated quadrupole moment Q (Stone, IAEA, INDC(NDS)-0833, 2021). A site's number counts its element's sites in the structure's order.", "Spin–orbit coupling is left out, which can move the gradients at and beside Au. In our tests it moved some heavy elements' by next to nothing, and Bi's in Bi₂Se₃ by over half."], "caution": "Some of these results are doubtful; see the notes after them.", "structure": {"cell": {"a": 4.367, "c": 11.392}, "sites": [["Sr", "2g", 0, 0.5, 0.2461], ["Au", "1a", 0, 0, 0], ["Al", "1b", 0.5, 0.5, 0], ["Al", "1c", 0.5, 0.5, 0.5], ["Al", "1d", 0, 0, 0.5], ["Al", "2g", 0, 0.5, 0.6382], ["Al", "2g", 0, 0.5, 0.8705]], "relaxed_in": "r²SCAN", "starting_structure": "a calculated one from the Alexandria database"}, "values": {"sites": {"Sr": {"Vzz_1e21_V_per_m2": 1.25, "asymmetry": 0.55, "isotope": "87Sr", "quadrupole_coupling_size_MHz": 9.2, "highest_NQR_line_MHz": 1.49}, "Au": {"Vzz_1e21_V_per_m2": -13.3, "asymmetry": 0.0, "Vzz_axis": "along c", "isotope": "197Au", "quadrupole_coupling_size_MHz": 176, "highest_NQR_line_MHz": 88.2}, "Al1": {"Vzz_1e21_V_per_m2": -2.37, "asymmetry": 0.0, "isotope": "27Al", "quadrupole_coupling_size_MHz": 8.4, "highest_NQR_line_MHz": 2.52}, "Al2": {"Vzz_1e21_V_per_m2": -1.86, "asymmetry": 0.0, "isotope": "27Al", "quadrupole_coupling_size_MHz": 6.58, "highest_NQR_line_MHz": 1.97}, "Al3": {"Vzz_1e21_V_per_m2": -1.91, "asymmetry": 0.0, "isotope": "27Al", "quadrupole_coupling_size_MHz": 6.78, "highest_NQR_line_MHz": 2.03}, "Al4": {"Vzz_1e21_V_per_m2": -1.21, "asymmetry": 0.12, "isotope": "27Al", "quadrupole_coupling_size_MHz": 4.3, "highest_NQR_line_MHz": 1.29}, "Al5": {"Vzz_1e21_V_per_m2": 0.41, "asymmetry": 0.84, "isotope": "27Al", "quadrupole_coupling_size_MHz": 1.44, "highest_NQR_line_MHz": 0.392}}}, "ground_state": {"method": "r²SCAN", "program": "dft", "energy_above_hull_meV_per_atom": 44, "magnetic_order": "none"}, "notes_on_the_results": {"notes": ["By Löwdin's projections in the DFT code, Au's d orbitals hold 9.57 electrons, and dxy + dx²−y² − (dxz + dyz)/2 − dz² is +0.01, with z along the axis of Vzz. These counts move charge from anions to cations, so they compare only between sites with like neighbours, and to about 0.03 electron. A positive imbalance makes Vzz more positive, but uneven p orbitals, which aren't counted, often outweigh it.", "The gradient at Au is less sure than the known error says. Those of linear gold(I) were 11 to 38% too small, and those of square-planar gold(III) up to 1.9 mm/s off, most of all where the measured one is near zero.", "At Sr, Al1, Al2, Al3, Al4 and Al5, a coarser mesh of k-points may change the gradient by up to a quarter, or by 0.04 × 10²¹ V/m² where it is small.", "Where the asymmetry is near 1, Vzz's sign and axis say little.", "The remaining notes are on the crystal's structure and ground state.", "The crystal lies 44 meV per atom above another structure of this formula, one built by analogy with a form of La₂AuGa₇, in space group P4mm."]}, "run_times": {"this_property": ["r²SCAN single point with electric field gradients (10 atoms, 1,690 k-points): 39 s on 4 vCPUs (Intel Xeon).", "r²SCAN single point with electric field gradients on a coarser k-mesh as a check (10 atoms, 864 k-points): 30 s on 4 vCPUs (Intel Xeon).", "r²SCAN single point (10 atoms, 384 k-points): 21 s on 4 vCPUs (AMD EPYC).", "Together these used 6.0 vCPU-minutes."]}}